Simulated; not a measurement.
{"formula": "Y3Ru2Ag", "space_group": "P4/mmm", "property": "relaxed structure and formation energy", "method": {"name": "r²SCAN", "program": "dft", "known_error": "On alloys and other crystals with few anions or none in our tests, it missed measured formation enthalpies by 0.05 eV per atom and volumes by 1.5% on average. Its competing phases and elements may have used any of our builds. Put on one zero, their energies agreed within 0.13 meV per atom in nine of ten, but about one magnetic run in fifty ended in another state."}, "notes": ["A learned potential took the relaxation's first steps, and DFT finished it. No distortion of lower symmetry was looked for, except any that an order of spins or orbitals brings, so the crystal may be unstable against one.", "The hull is built from a list of measured and predicted phases of these elements, in the same method. Most of those were relaxed by a learned potential and then loosely by DFT, which in a few left the potential's cell as it was.", "In our tests the cohesive energies of 22 transition metals missed by 0.4 eV per atom on average, and a compound carries its elements' errors in proportion.", "The states at the Fermi level are averaged over about 0.1 eV.", "A label such as Y1 counts that element's sites, in the structure's order.", "The formation energy is relative to hcp Y (ferromagnetic in r²SCAN, unlike the real metal; the moments lower that metal by about 40 meV per Y atom), hcp Ru and fcc Ag.", "Our list of phases has no other structure of this formula, so none was compared."], "structure": {"cell": {"a": 3.417, "c": 10.797}, "sites": [["Y", "1a", 0, 0, 0], ["Y", "2g", 0, 0, 0.3099], ["Ru", "2h", 0.5, 0.5, 0.1628], ["Ag", "1d", 0.5, 0.5, 0.5]], "relaxed_in": "r²SCAN", "before_relaxation": {"source": "a calculated one from the Alexandria database", "space_group": "P4/mmm", "cell": {"a": 3.427, "c": 10.921}, "sites": [["Y", "1a", 0, 0, 0], ["Y", "2g", 0, 0, 0.3094], ["Ru", "2h", 0.5, 0.5, 0.1627], ["Ag", "1d", 0.5, 0.5, 0.5]]}}, "values": {"formation_energy_eV_per_atom": -0.375, "energy_above_hull_meV_per_atom": 0, "cohesive_energy_eV_per_atom": 5.01, "band_gap_eV": 0.0, "states_at_fermi_level_per_eV_per_atom": 0.46, "unenhanced_sommerfeld_coefficient_mJ_per_K2_per_mol_of_atoms": 1.08, "density_g_per_cm3": 7.6, "volume_Å3_per_atom": 21.01, "magnetic_order": "none", "dimensions_of_bonding": 3, "is_polar": false, "nearest_neighbours_Å": {"Y–Ru": 2.89, "Y–Ag": 3.17}, "neighbours": {"Y1": "8 Ru at 2.99 Å and 6 Y (2 at 3.35 and 4 at 3.42 Å)", "Y2": "4 Ru at 2.89 Å, 4 Ag at 3.17 Å and 5 Y (1 at 3.35 and 4 at 3.42 Å)", "Ru": "8 Y (4 at 2.89 and 4 at 2.99 Å) and 5 Ru (4 at 3.42 and 1 at 3.52 Å)", "Ag": "8 Y at 3.17 Å and 4 Ag at 3.42 Å"}, "shortest_distances_of_other_pairs_Å": {"Ru–Ag": 3.64}, "lowest_mixture_of_other_formulas": [{"formula": "Y2RuAg", "space_group": "P4/mmm", "share_of_atoms": 0.667, "formation_energy_eV_per_atom": -0.395, "structure_is_from": "OQMD"}, {"formula": "Y3Ru2", "space_group": "I4/mmm", "share_of_atoms": 0.208, "formation_energy_eV_per_atom": -0.331, "structure_is_by_analogy": true}, {"formula": "YRu2", "space_group": "P6_3/mmc", "share_of_atoms": 0.125, "formation_energy_eV_per_atom": -0.314, "structure_is_from": "the Materials Project"}], "energy_above_that_mixture_meV_per_atom": -3}, "notes_on_the_results": {"notes": ["The relaxed crystal is itself among the listed phases, one from Alexandria.", "No lower state came from starting with parallel or opposed spins."]}, "run_times": {"relaxation_and_ground_state": ["The learned potential PET-MAD, first guess at the structure, which DFT may not use (6 atoms): 15 s on 4 vCPUs (AMD EPYC).", "r²SCAN single point, 11 runs: from 7 s (6 atoms, 256 k-points, light settings) to 38 s (12 atoms, 128 k-points, spin-polarised, light settings) on 4 vCPUs (AMD EPYC), summing to 3.1 min.", "r²SCAN relaxation (6 atoms, 288 k-points, 5 steps): 14 s on 4 vCPUs (AMD EPYC).", "r²SCAN single point with band energies (6 atoms, 384 k-points, bands at 164 k-points): 14 s on 4 vCPUs (AMD EPYC).", "Together these used 15 vCPU-minutes."]}}